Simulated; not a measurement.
{"formula": "KAgCO3", "space_group": "Pcca", "property": "Bader charges", "method": {"name": "r²SCAN, with Bader's analysis of the density", "program": "our DFT code", "known_error": "In our tests on over 100 crystals, our DFT code's and VASP's mean charges of an element differed by 0.01 e in the median, and by about 0.3 e at most, in perchlorates, where our DFT code's match a calculation with all the electrons."}, "notes": ["Sites are numbered by element in the order of the structure's list, and are given only where an element's atoms differ by 0.05 e or more.", "A Bader charge is not an oxidation state: in a salt it's usually smaller, and in an alloy it also counts how the atoms share the space.", "Our own script averages the atoms' charges, and gives any maximum of the density on a bond between two like atoms of a non-metal or metalloid to those atoms.", "The remaining notes are on the crystal's structure and ground state.", "r²SCAN puts Cu's and Ag's filled d levels too high, so such a compound's gap is typically 0.8 to 1.5 eV too narrow, and can close."], "structure": {"cell": {"a": 5.687, "b": 10.29, "c": 5.882}, "sites": [["K", "4c", 0, 0.3615, 0.25], ["Ag", "4d", 0.25, 0, 0.1351], ["C", "4c", 0, 0.7453, 0.25], ["O", "4c", 0, 0.6216, 0.25], ["O", "8f", 0.1429, 0.1944, 0.6149]], "relaxed_in": "r²SCAN", "starting_structure": "a calculated one from the Materials Cloud three-dimensional crystals database, as copied in the data set Massive Atomic Diversity"}, "values": {"mean_charges_e": {"K": 0.88, "Ag": 0.57, "C": 2.33, "O": -1.26}, "charges_of_unlike_sites_e": {"O1": -1.32, "O2": -1.23}, "mean_basin_volumes_Å3": {"K": 18.9, "Ag": 19.3, "C": 3.0, "O": 14.9}}, "ground_state": {"method": "r²SCAN", "program": "our DFT code", "energy_above_hull_meV_per_atom": 0, "magnetic_order": "none"}, "run_times": {"this_property": ["Our DFT code, r²SCAN single point with Bader charges (24 atoms, 120 k-points): 14 s on 16 vCPUs (AMD EPYC)."]}}